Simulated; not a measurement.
{"pair": "Te–Au", "atomic_numbers": [52, 79], "series": ["Short-range repulsion between Te and another atom", "Short-range repulsion between Au and another atom"], "about": "The energy of two neutral atoms as they're pushed together, over that of the separate atoms in the same method. It sets how an ion scatters and slows in plasma etching, sputtering and implantation. Each value is that of the lowest electronic state found with the nuclei at rest. A real collision can be too fast to stay in that state, and can eject electrons, and in a solid the neighbours change the last few eV.", "method": "All-electron calculations in PySCF, spin-unrestricted, with scalar relativity (spin-free X2C), Gaussian nuclei, density fitting and no spin–orbit coupling. The basis is Dyall's uncontracted all-electron triple-zeta one, to which we added even-tempered diffuse functions, and d and f functions in its gaps. It has no counterpoise correction. Of the functionals, r²SCAN is the main one, and only ωB97M-V has a term for dispersion.", "search": "At each distance r²SCAN searched the spins and the numbers of filled σ, π, δ and φ orbitals, in the like double-zeta basis, with real orbitals and the symmetry C2v. It moved one electron at a time, tried the neighbouring distances' configurations and orbitals, and tried opposite spins on the two atoms. The other methods ranked up to twelve of its configurations within 2 eV of its lowest, in that basis. Its own lowest few and each of theirs were then run in the triple-zeta basis, where each method gives its lowest. They all start from r²SCAN's orbitals, so they can miss a state that it puts higher or lacks, as where Hartree–Fock would part the two spins further, or slide into another of the same symmetry. No solution's stability was tested, so one may be a saddle point, and too high. For each free atom, up to eight within 2 eV were run in every method. A d-block atom was also run from every high-spin filling of its s and d orbitals, and of their hybrids. Under about 100 eV, Hartree–Fock then made a like search of its own for the pair, and gives the lower of its two results. MP2 and CCSD(T) weren't run on that search's states.", "formulas": "ZBL, Kr–C and Molière aren't calculations of this pair. They're the general screened Coulomb formulas that simulators of sputtering and implantation use, with the last two on Firsov's screening length, as in SDTrimSP's manual (Mutzke et al., report IPP 2019-02).", "numerical_checks": "A sample of 89 pairs was searched again, about twice as widely. Atoms with open d shells are the hardest to search, and there is one such atom in 39 of those pairs, and two in 14. Of the sample's 1845 distances, the second search was over 0.05 eV lower at 5 (at worst by 0.08 eV, for Mg–La at 2.2 Å, or 4% of its energy of 2.11 eV), and the first at 4 (at worst by 0.12 eV, for Br–Zr at 2 Å, or 7.1% of its energy of -1.67 eV). At 24 test geometries of 12 pairs, a much finer grid, exact integrals on the same density, and dropping fewer nearly dependent functions each moved r²SCAN's repulsion by at most 0.004 eV, and at most 0.7%.", "lab_check": "This sort of pair hasn't been checked against measurements, which we have only for pairs of noble gases. Pairs of noble gases missed our check against 26 curves of 14 pairs, which were fitted to the scattering of fast beams between 1954 and 1974, and mostly come from one review (Leonas, Sov. Phys. Usp. 15, 266 (1973)). At the middles of those curves, from 0.4 to 78 eV, r²SCAN's closest approach is off by a mean 5.4% (the mark was 5%, the signed mean is +3.7% and the worst 13%), CCSD(T)'s by 5.4% and the ZBL formula's by 9.7%. In its changes between pairs, of a mean 0.61 Å, r²SCAN is off by 21% (the mark was a third), with the right sign in 219 of the 222 over 0.1 Å.", "free_atoms_in_r²SCAN": {"Te": {"spin": 2, "highest_filled_level_eV": -5.5}, "Au": {"spin": 1, "highest_filled_level_eV": -6.33}}, "energies_eV": [{"distance_Å": 0.4, "r²SCAN": 8801.1, "LDA": 8778.6, "PBE0": 8795.5, "ωB97M-V": 8800.4, "Hartree–Fock": 8811.2, "ZBL": 9731.9, "Kr–C": 8407.1, "Molière": 10228.4}, {"distance_Å": 0.45, "r²SCAN": 6144.8, "LDA": 6126.0, "PBE0": 6140.8, "ωB97M-V": 6144.9, "Hartree–Fock": 6155.3, "ZBL": 6846.9, "Kr–C": 5835.6, "Molière": 7373.8}, {"distance_Å": 0.5, "r²SCAN": 4445.6, "LDA": 4429.3, "PBE0": 4442.8, "ωB97M-V": 4446.5, "Hartree–Fock": 4457.7, "ZBL": 4928.2, "Kr–C": 4143.3, "Molière": 5395.4}, {"distance_Å": 0.6, "r²SCAN": 2493.3, "LDA": 2480.4, "PBE0": 2492.1, "ωB97M-V": 2495.3, "Hartree–Fock": 2507.4, "ZBL": 2691.5, "Kr–C": 2202.9, "Molière": 2981.8}, {"distance_Å": 0.7, "r²SCAN": 1442.7, "LDA": 1432.3, "PBE0": 1442.1, "ωB97M-V": 1444.8, "Hartree–Fock": 1456.7, "ZBL": 1549.8, "Kr–C": 1235.0, "Molière": 1697.9}, {"distance_Å": 0.8, "r²SCAN": 861.5, "LDA": 853.5, "PBE0": 861.2, "ωB97M-V": 863.1, "Hartree–Fock": 871.8, "ZBL": 928.5, "Kr–C": 718.8, "Molière": 987.5}, {"distance_Å": 0.9, "r²SCAN": 535.1, "LDA": 528.8, "PBE0": 534.9, "ωB97M-V": 536.4, "Hartree–Fock": 543.1, "ZBL": 574.3, "Kr–C": 429.6, "Molière": 583.5}, {"distance_Å": 1.0, "r²SCAN": 339.7, "LDA": 334.6, "PBE0": 339.8, "ωB97M-V": 341.1, "Hartree–Fock": 347.4, "ZBL": 364.9, "Kr–C": 261.8, "Molière": 349.1}, {"distance_Å": 1.1, "r²SCAN": 216.9, "LDA": 212.8, "PBE0": 217.0, "ωB97M-V": 218.0, "Hartree–Fock": 223.0, "ZBL": 237.4, "Kr–C": 161.9, "Molière": 211.0}, {"distance_Å": 1.2, "r²SCAN": 139.1, "LDA": 135.8, "PBE0": 139.2, "ωB97M-V": 139.9, "Hartree–Fock": 143.9, "ZBL": 157.8, "Kr–C": 101.2, "Molière": 128.6}, {"distance_Å": 1.3, "r²SCAN": 88.86, "LDA": 86.05, "PBE0": 89.03, "ωB97M-V": 89.68, "Hartree–Fock": 93.09, "ZBL": 106.9, "Kr–C": 63.82, "Molière": 78.9}, {"distance_Å": 1.4, "r²SCAN": 56.23, "LDA": 53.91, "PBE0": 56.46, "ωB97M-V": 56.98, "Hartree–Fock": 59.89, "ZBL": 73.74, "Kr–C": 40.53, "Molière": 48.71}, {"distance_Å": 1.5, "r²SCAN": 35.16, "LDA": 33.2, "PBE0": 35.43, "ωB97M-V": 35.88, "Hartree–Fock": 38.47, "ZBL": 51.66, "Kr–C": 25.88, "Molière": 30.22}, {"distance_Å": 1.6, "r²SCAN": 21.46, "LDA": 19.76, "PBE0": 21.75, "ωB97M-V": 22.13, "Hartree–Fock": 24.53, "ZBL": 36.7, "Kr–C": 16.61, "Molière": 18.84}, {"distance_Å": 1.8, "r²SCAN": 6.656, "LDA": 5.33, "PBE0": 6.977, "ωB97M-V": 7.266, "Hartree–Fock": 9.374, "ZBL": 19.2, "Kr–C": 6.924, "Molière": 7.4}, {"distance_Å": 2.0, "r²SCAN": 0.457, "LDA": -0.616, "PBE0": 0.769, "ωB97M-V": 0.99, "Hartree–Fock": 2.85, "ZBL": 10.44, "Kr–C": 2.924, "Molière": 2.943}, {"distance_Å": 2.2, "r²SCAN": -1.912, "LDA": -2.807, "PBE0": -1.631, "ωB97M-V": -1.464, "Hartree–Fock": 0.154, "ZBL": 5.835, "Kr–C": 1.247, "Molière": 1.183}, {"distance_Å": 2.4, "r²SCAN": -2.573, "LDA": -3.342, "PBE0": -2.332, "ωB97M-V": -2.205, "Hartree–Fock": -0.807, "ZBL": 3.332, "Kr–C": 0.536, "Molière": 0.479}], "closest_approach": {"about": "The turning point of a head-on collision with that energy in the centre-of-mass frame, by interpolating each method's energies.", "values": [{"energy_eV": 1, "distance_Å": {"r²SCAN": 1.972, "LDA": 1.923, "PBE0": 1.988, "ωB97M-V": 1.999, "Hartree–Fock": 2.113, "ZBL": 2.848, "Kr–C": 2.252, "Molière": 2.237}, "formulas'_errors_in_%_of_r²SCAN's_distance": {"ZBL": 44.4, "Kr–C": 14.2, "Molière": 13.4}, "of_the_methods_but_Hartree–Fock": {"spread_in_%_of_r²SCAN's_distance": 3.9, "against_ZBL": "all stop the atoms closer together"}}, {"energy_eV": 3, "distance_Å": {"r²SCAN": 1.895, "LDA": 1.858, "PBE0": 1.905, "ωB97M-V": 1.914, "Hartree–Fock": 1.993, "ZBL": 2.438, "Kr–C": 1.994, "Molière": 1.996}, "formulas'_errors_in_%_of_r²SCAN's_distance": {"ZBL": 28.7, "Kr–C": 5.2, "Molière": 5.3}, "of_the_methods_but_Hartree–Fock": {"spread_in_%_of_r²SCAN's_distance": 2.9, "against_ZBL": "all stop the atoms closer together"}}, {"energy_eV": 10, "distance_Å": {"r²SCAN": 1.737, "LDA": 1.714, "PBE0": 1.742, "ωB97M-V": 1.748, "Hartree–Fock": 1.787, "ZBL": 2.014, "Kr–C": 1.716, "Molière": 1.735}, "formulas'_errors_in_%_of_r²SCAN's_distance": {"ZBL": 16.0, "Kr–C": -1.2, "Molière": -0.1}, "of_the_methods_but_Hartree–Fock": {"spread_in_%_of_r²SCAN's_distance": 1.9, "against_ZBL": "all stop the atoms closer together"}}, {"energy_eV": 30, "distance_Å": {"r²SCAN": 1.533, "LDA": 1.52, "PBE0": 1.535, "ωB97M-V": 1.538, "Hartree–Fock": 1.556, "ZBL": 1.661, "Kr–C": 1.467, "Molière": 1.502}, "formulas'_errors_in_%_of_r²SCAN's_distance": {"ZBL": 8.3, "Kr–C": -4.3, "Molière": -2.0}, "of_the_methods_but_Hartree–Fock": {"spread_in_%_of_r²SCAN's_distance": 1.1, "against_ZBL": "all stop the atoms closer together"}}, {"energy_eV": 100, "distance_Å": {"r²SCAN": 1.274, "LDA": 1.267, "PBE0": 1.274, "ωB97M-V": 1.276, "Hartree–Fock": 1.284, "ZBL": 1.318, "Kr–C": 1.203, "Molière": 1.251}, "formulas'_errors_in_%_of_r²SCAN's_distance": {"ZBL": 3.4, "Kr–C": -5.6, "Molière": -1.8}, "of_the_methods_but_Hartree–Fock": {"spread_in_%_of_r²SCAN's_distance": 0.7, "against_ZBL": "all stop the atoms closer together"}}, {"energy_eV": 300, "distance_Å": {"r²SCAN": 1.028, "LDA": 1.024, "PBE0": 1.028, "ωB97M-V": 1.029, "Hartree–Fock": 1.033, "ZBL": 1.045, "Kr–C": 0.972, "Molière": 1.03}, "formulas'_errors_in_%_of_r²SCAN's_distance": {"ZBL": 1.7, "Kr–C": -5.4, "Molière": 0.2}, "of_the_methods_but_Hartree–Fock": {"spread_in_%_of_r²SCAN's_distance": 0.4, "against_ZBL": "all stop the atoms closer together"}}, {"energy_eV": 1000, "distance_Å": {"r²SCAN": 0.77, "LDA": 0.769, "PBE0": 0.77, "ωB97M-V": 0.771, "Hartree–Fock": 0.773, "ZBL": 0.785, "Kr–C": 0.738, "Molière": 0.798}, "formulas'_errors_in_%_of_r²SCAN's_distance": {"ZBL": 1.9, "Kr–C": -4.2, "Molière": 3.5}, "of_the_methods_but_Hartree–Fock": {"spread_in_%_of_r²SCAN's_distance": 0.3, "against_ZBL": "all stop the atoms closer together"}}, {"energy_eV": 3000, "distance_Å": {"r²SCAN": 0.567, "LDA": 0.566, "PBE0": 0.567, "ωB97M-V": 0.567, "Hartree–Fock": 0.568, "ZBL": 0.581, "Kr–C": 0.55, "Molière": 0.599}, "formulas'_errors_in_%_of_r²SCAN's_distance": {"ZBL": 2.5, "Kr–C": -3.0, "Molière": 5.6}, "of_the_methods_but_Hartree–Fock": {"spread_in_%_of_r²SCAN's_distance": 0.2, "against_ZBL": "all stop the atoms closer together"}}]}, "momentum_transfer_cross_section": {"about": "The classical scattering integral of 1 − cos θ over the impact area, at that energy in the centre-of-mass frame, by our own quadrature. A calculated curve counts only where it's positive, so the pair's attraction is left out. The nuclear stopping is the energy that the moving atom loses to one at rest, integrated over the impact area, and so is that area times half its loss in a head-on collision. It's for the elements' mean masses, and leaves out electronic stopping.", "values": [{"energy_eV": 100, "area_Å²": {"r²SCAN": 5.76, "LDA": 5.7, "PBE0": 5.77, "ωB97M-V": 5.78, "Hartree–Fock": 5.85, "ZBL": 6.25, "Kr–C": 5.11, "Molière": 5.47}, "formulas'_errors_in_%_of_r²SCAN's_area": {"ZBL": 8.4, "Kr–C": -11.3, "Molière": -5.1}, "nuclear_stopping": {"Te on Au": {"energy_in_the_laboratory_eV": 165, "eV_Å²": {"r²SCAN": 453.0, "ZBL": 491.0}}, "Au on Te": {"energy_in_the_laboratory_eV": 254, "eV_Å²": {"r²SCAN": 699.0, "ZBL": 758.0}}}}, {"energy_eV": 300, "area_Å²": {"r²SCAN": 3.86, "LDA": 3.84, "PBE0": 3.86, "ωB97M-V": 3.87, "Hartree–Fock": 3.9, "ZBL": 3.99, "Kr–C": 3.42, "Molière": 3.79}, "formulas'_errors_in_%_of_r²SCAN's_area": {"ZBL": 3.3, "Kr–C": -11.4, "Molière": -2.0}, "nuclear_stopping": {"Te on Au": {"energy_in_the_laboratory_eV": 494, "eV_Å²": {"r²SCAN": 911.0, "ZBL": 942.0}}, "Au on Te": {"energy_in_the_laboratory_eV": 763, "eV_Å²": {"r²SCAN": 1410.0, "ZBL": 1450.0}}}}, {"energy_eV": 1000, "area_Å²": {"r²SCAN": 2.25, "LDA": 2.24, "PBE0": 2.25, "ωB97M-V": 2.25, "Hartree–Fock": 2.26, "ZBL": 2.31, "Kr–C": 2.04, "Molière": 2.35}, "formulas'_errors_in_%_of_r²SCAN's_area": {"ZBL": 2.9, "Kr–C": -9.3, "Molière": 4.5}, "nuclear_stopping": {"Te on Au": {"energy_in_the_laboratory_eV": 1648, "eV_Å²": {"r²SCAN": 1770.0, "ZBL": 1820.0}}, "Au on Te": {"energy_in_the_laboratory_eV": 2544, "eV_Å²": {"r²SCAN": 2730.0, "ZBL": 2810.0}}}}, {"energy_eV": 3000, "area_Å²": {"r²SCAN": 1.26, "LDA": 1.26, "PBE0": 1.26, "ωB97M-V": 1.26, "Hartree–Fock": 1.27, "ZBL": 1.31, "Kr–C": 1.17, "Molière": 1.39}, "formulas'_errors_in_%_of_r²SCAN's_area": {"ZBL": 3.9, "Kr–C": -7.3, "Molière": 9.7}, "nuclear_stopping": {"Te on Au": {"energy_in_the_laboratory_eV": 4943, "eV_Å²": {"r²SCAN": 2980.0, "ZBL": 3100.0}}, "Au on Te": {"energy_in_the_laboratory_eV": 7631, "eV_Å²": {"r²SCAN": 4600.0, "ZBL": 4780.0}}}}]}, "electronic_states": {"about": "In r²SCAN. The screening is the energy as a share of the bare nuclei's repulsion. The spin is the excess of electrons with one spin over those with the other, or 2S. Where S² is well over S(S + 1), the determinant mixes several spin states, and its spin needn't be the true ground state's. Other methods' spins are given where their lowest configuration's differs. A dipole is positive if the second atom's end is. The next configuration's energy is over the lowest's, and is given only where one that was run lies within 1 eV. It has to differ in its numbers of σ, π, δ or φ electrons, or of doubly filled orbitals.", "values": [{"distance_Å": 0.4, "screening": 0.0595, "electrons": "46 σ, 53 π, 24 δ, 8 φ", "spin": 1, "S²": 0.77, "highest_filled_level_eV": -3.9, "dipole_D": -0.94, "next_configuration_eV": 0.57, "starts_tried": 13}, {"distance_Å": 0.45, "screening": 0.0467, "electrons": "46 σ, 53 π, 24 δ, 8 φ", "spin": 1, "S²": 0.76, "highest_filled_level_eV": -2.85, "dipole_D": -1.28, "starts_tried": 10}, {"distance_Å": 0.5, "screening": 0.0376, "electrons": "46 σ, 53 π, 24 δ, 8 φ", "spin": 1, "S²": 0.76, "highest_filled_level_eV": -2.62, "dipole_D": -1.41, "next_configuration_eV": 0.58, "starts_tried": 11}, {"distance_Å": 0.6, "screening": 0.0253, "electrons": "46 σ, 54 π, 24 δ, 7 φ", "spin": 3, "S²": 3.75, "highest_filled_level_eV": -3.41, "dipole_D": -2.64, "spin_in_other_methods": {"Hartree–Fock": 5}, "next_configuration_eV": 0.14, "starts_tried": 27}, {"distance_Å": 0.7, "screening": 0.0171, "electrons": "46 σ, 56 π, 25 δ, 4 φ", "spin": 1, "S²": 0.76, "highest_filled_level_eV": -2.52, "dipole_D": -2.34, "next_configuration_eV": 0.57, "starts_tried": 16}, {"distance_Å": 0.8, "screening": 0.0117, "electrons": "46 σ, 57 π, 24 δ, 4 φ", "spin": 1, "S²": 0.75, "highest_filled_level_eV": -1.77, "dipole_D": 0.27, "next_configuration_eV": 0.1, "starts_tried": 10}, {"distance_Å": 0.9, "screening": 0.00814, "electrons": "47 σ, 56 π, 24 δ, 4 φ", "spin": 1, "S²": 0.75, "highest_filled_level_eV": -1.61, "dipole_D": 6.66, "next_configuration_eV": 0.57, "starts_tried": 8}, {"distance_Å": 1.0, "screening": 0.00574, "electrons": "47 σ, 56 π, 24 δ, 4 φ", "spin": 1, "S²": 0.75, "highest_filled_level_eV": -2.6, "dipole_D": -2.33, "starts_tried": 8}, {"distance_Å": 1.1, "screening": 0.00403, "electrons": "47 σ, 56 π, 24 δ, 4 φ", "spin": 1, "S²": 0.75, "highest_filled_level_eV": -5.3, "dipole_D": -1.37, "starts_tried": 7}, {"distance_Å": 1.2, "screening": 0.00282, "electrons": "47 σ, 56 π, 24 δ, 4 φ", "spin": 1, "S²": 0.76, "highest_filled_level_eV": -6.07, "dipole_D": -0.49, "next_configuration_eV": 0.75, "starts_tried": 6}, {"distance_Å": 1.3, "screening": 0.00195, "electrons": "48 σ, 55 π, 24 δ, 4 φ", "spin": 1, "S²": 0.75, "highest_filled_level_eV": -5.65, "dipole_D": -0.2, "next_configuration_eV": 0.76, "starts_tried": 6}, {"distance_Å": 1.4, "screening": 0.00133, "electrons": "48 σ, 55 π, 24 δ, 4 φ", "spin": 1, "S²": 0.75, "highest_filled_level_eV": -5.38, "dipole_D": 0.41, "starts_tried": 8}, {"distance_Å": 1.5, "screening": 0.000892, "electrons": "48 σ, 55 π, 24 δ, 4 φ", "spin": 1, "S²": 0.76, "highest_filled_level_eV": -5.21, "dipole_D": 0.83, "starts_tried": 9}, {"distance_Å": 1.6, "screening": 0.00058, "electrons": "48 σ, 55 π, 24 δ, 4 φ", "spin": 1, "S²": 0.76, "highest_filled_level_eV": -5.12, "dipole_D": 1.12, "starts_tried": 10}, {"distance_Å": 1.8, "screening": 0.000203, "electrons": "48 σ, 55 π, 24 δ, 4 φ", "spin": 1, "S²": 0.76, "highest_filled_level_eV": -5.07, "dipole_D": 1.44, "starts_tried": 10}, {"distance_Å": 2.0, "screening": 1.54e-05, "electrons": "48 σ, 55 π, 24 δ, 4 φ", "spin": 1, "S²": 0.76, "highest_filled_level_eV": -5.1, "dipole_D": 1.56, "starts_tried": 10}, {"distance_Å": 2.2, "screening": -7.11e-05, "electrons": "48 σ, 55 π, 24 δ, 4 φ", "spin": 1, "S²": 0.76, "highest_filled_level_eV": -5.17, "dipole_D": 1.56, "starts_tried": 13}, {"distance_Å": 2.4, "screening": -0.000104, "electrons": "48 σ, 55 π, 24 δ, 4 φ", "spin": 1, "S²": 0.76, "highest_filled_level_eV": -5.25, "dipole_D": 1.49, "starts_tried": 14}]}, "convergence_with_the_basis": [{"distance_Å": 0.6, "r²SCAN_eV": {"double_zeta": 2533.4, "triple_zeta": 2493.3, "quadruple_zeta": 2481.5}, "triple_over_quadruple_in_%": 0.5}, {"distance_Å": 1.0, "r²SCAN_eV": {"double_zeta": 345.7, "triple_zeta": 339.7, "quadruple_zeta": 337.8}, "triple_over_quadruple_in_%": 0.6}, {"distance_Å": 1.5, "r²SCAN_eV": {"double_zeta": 35.98, "triple_zeta": 35.16, "quadruple_zeta": 34.94}, "triple_over_quadruple_in_%": 0.6}, {"distance_Å": 1.8, "r²SCAN_eV": {"double_zeta": 7.001, "triple_zeta": 6.656, "quadruple_zeta": 6.564}, "triple_over_quadruple_in_%": 1.4}], "against_VASP": {"about": "How close VASP's PAW files can come. These are other runs than those above: r²SCAN without spin and with Fermi smearing of 0.3 eV, for the pair and its atoms, so that both codes treat spin and occupations alike. The values are free energies. VASP had its PBE-made files, a cubic box of 11 Å and the stated cutoff. Its error is against PySCF with all electrons, and includes those of its frozen cores, its overlapping spheres, its cutoff and its box, and that of PySCF's basis. The box's reached 3.5% in tests with Cs, at 3 eV. VASP's error is given as a percentage only where the all-electron repulsion is over 3 eV. A null is a run that didn't converge or finish, as VASP's may not where its spheres overlap far.", "values": [{"distance_Å": 1.1, "all_electrons_eV": 217.2, "VASP_eV": {"Te and Au at 400 eV": 84.22, "Te_sv_GW and Au_sv_GW at 900 eV": 213.8}, "error_in_%": {"Te and Au at 400 eV": -61.2, "Te_sv_GW and Au_sv_GW at 900 eV": -1.5}}, {"distance_Å": 1.2, "all_electrons_eV": 139.1, "VASP_eV": {"Te and Au at 400 eV": 64.13, "Te_sv_GW and Au_sv_GW at 900 eV": 140.4}, "error_in_%": {"Te and Au at 400 eV": -53.9, "Te_sv_GW and Au_sv_GW at 900 eV": 1.0}}, {"distance_Å": 1.3, "all_electrons_eV": 88.57, "VASP_eV": {"Te and Au at 400 eV": 48.99, "Te_sv_GW and Au_sv_GW at 900 eV": 91.85}, "error_in_%": {"Te and Au at 400 eV": -44.7, "Te_sv_GW and Au_sv_GW at 900 eV": 3.7}}, {"distance_Å": 1.4, "all_electrons_eV": 55.96, "VASP_eV": {"Te and Au at 400 eV": 36.55, "Te_sv_GW and Au_sv_GW at 900 eV": 58.78}, "error_in_%": {"Te and Au at 400 eV": -34.7, "Te_sv_GW and Au_sv_GW at 900 eV": 5.0}}, {"distance_Å": 1.5, "all_electrons_eV": 34.9, "VASP_eV": {"Te and Au at 400 eV": 25.97, "Te_sv_GW and Au_sv_GW at 900 eV": 36.31}, "error_in_%": {"Te and Au at 400 eV": -25.6, "Te_sv_GW and Au_sv_GW at 900 eV": 4.0}}, {"distance_Å": 1.6, "all_electrons_eV": 21.19, "VASP_eV": {"Te and Au at 400 eV": 17.28, "Te_sv_GW and Au_sv_GW at 900 eV": 21.69}, "error_in_%": {"Te and Au at 400 eV": -18.5, "Te_sv_GW and Au_sv_GW at 900 eV": 2.3}}, {"distance_Å": 1.8, "all_electrons_eV": 6.396, "VASP_eV": {"Te and Au at 400 eV": 5.674, "Te_sv_GW and Au_sv_GW at 900 eV": 6.401}, "error_in_%": {"Te and Au at 400 eV": -11.3, "Te_sv_GW and Au_sv_GW at 900 eV": 0.1}}, {"distance_Å": 2.0, "all_electrons_eV": 0.206, "VASP_eV": {"Te and Au at 400 eV": 0.052, "Te_sv_GW and Au_sv_GW at 900 eV": 0.186}}, {"distance_Å": 2.2, "all_electrons_eV": -2.15, "VASP_eV": {"Te and Au at 400 eV": -2.187, "Te_sv_GW and Au_sv_GW at 900 eV": -2.148}}, {"distance_Å": 2.4, "all_electrons_eV": -2.793, "VASP_eV": {"Te and Au at 400 eV": -2.794, "Te_sv_GW and Au_sv_GW at 900 eV": -2.778}}]}, "notes_on_the_results": {"doubts": ["It has no MP2 or CCSD(T), since these atoms' levels have no common gap under which to freeze their cores and leave few enough electrons."]}, "run_times": ["a free atom's levels in PySCF, in r²SCAN and then Hartree–Fock, to choose its frozen core, 2 runs (1 atoms): 5 to 28 s each on 16 vCPUs (AMD EPYC).", "all-electron runs of a free atom in PySCF: a search of its configurations in r²SCAN, and then LDA, PBE0, ωB97M-V, Hartree–Fock, 2 runs (1 atoms): 21 to 51 s each on 16 vCPUs (AMD EPYC).", "all-electron runs of the pair at each distance in PySCF: a search of its configurations in r²SCAN, and then LDA, PBE0, ωB97M-V, Hartree–Fock (2 atoms): 4,490 s on 32 vCPUs (AMD EPYC).", "a search of the pair's configurations, in all-electron Hartree–Fock in PySCF (2 atoms): 1,268 s on 32 vCPUs (AMD EPYC).", "all-electron runs of a free atom in PySCF, from each high-spin filling of its s and d orbitals: r²SCAN, LDA, PBE0, ωB97M-V, Hartree–Fock (1 atoms): 73 s on 16 vCPUs (AMD EPYC).", "all-electron r²SCAN single points without spin in PySCF, of the pair and its atoms (2 atoms): 393 s on 16 vCPUs (AMD EPYC)."]}